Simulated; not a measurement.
{"formula": "Ba3MgTaNbO9", "space_group": "P3m1", "property": "lattice thermal conductivity", "of": {"temperature_K": 600}, "method": {"name": "the phonons' Boltzmann equation with three-phonon, four-phonon and isotope scattering, and wave-like tunnelling between branches, on forces from r²SCAN", "program": "The DFT code, phono3py 4.13 and FourPhonon 1.3, with our own scripts for the force constants", "known_error": "In our test of r²SCAN near 300 K on 7 crystals with such strongly damped phonons, it was typically a factor of 1.4 from the measured value, and mostly too low."}, "notes": ["Ta and Nb are ordered here on sites with like surroundings, over which a real sample may mix them at random. The conductivity is the ordered model's. Scattering by disorder is left out, so the disordered alloy's may be several times lower, above all where it mixes unlike masses.", "The conductivity is a mean over directions, for the perfect lattice as it is at 0 K, whether or not that survives to this temperature.", "The force constants were fitted to the forces in 92 randomly displaced supercells, with Born charges found by perturbation theory with r²SCAN.", "The strongest bonds set the cubic forces' share, which says little of a loosely held atom.", "The carriers' medians are weighted by the heat that each mode carries, and that of the free path needn't be the product of the other two. These medians follow whichever modes still carry the heat, so more scattering can raise them.", "Branches are counted from the lowest at each wavevector.", "The phonons' mesh has 567 wavevectors, and a listed mode's share of the heat is that of all its equivalent wavevectors together. The modes nearest Γ also stand for the longer waves that the mesh misses, so their shares, and those of the lowest frequencies, depend on the mesh.", "Tunnelling between branches is in the conductivity, and is left out of the shares of the heat and of the medians.", "An element's sites are numbered in the order in which the structure lists them.", "Wavevectors q are in the reciprocal axes of the conventional cell.", "The values leave out spin–orbit coupling.", "The remaining notes are on the crystal's structure and ground state.", "In a wide-gap oxide of Ti, V, Nb, Ta, Mo or W, the gap in r²SCAN is typically 0 to 15% below the measured edge of absorption, by our tests."], "caution": "Some of these results are doubtful; see the notes after them.", "structure": {"cell": {"a": 5.783, "c": 7.101}, "sites": [["Ba", "1a", 0, 0, 0], ["Ba", "1b", "1/3", "2/3", 0.3362], ["Ba", "1c", "2/3", "1/3", 0.667], ["Mg", "1a", 0, 0, 0.5028], ["Ta", "1b", "1/3", "2/3", 0.8237], ["Nb", "1c", "2/3", "1/3", 0.1797], ["O", "3d", 0.1718, 0.8282, 0.6748], ["O", "3d", 0.4993, 0.5007, 0.9996], ["O", "3d", 0.8282, 0.1718, 0.3249]], "relaxed_in": "r²SCAN", "starting_structure": "a calculated one from the Materials Project"}, "values": {"conductivity_W_per_m_K": 2.8, "conductivity_by_axis_W_per_m_K": {"a": 2.9, "b": 2.9, "c": 2.5}, "isotopically_pure_conductivity_W_per_m_K": 2.8, "conductivity_in_100_nm_grains_W_per_m_K": 2.4, "conductivity_by_axis_within_one_100_nm_grain_W_per_m_K": {"a": 2.5, "b": 2.5, "c": 2.1}, "frequency_below_which_heat_is_carried_in_100_nm_grains_cm-1": {"50%": 78, "90%": 338}, "percent_of_heat_by_the_lowest_three_branches_in_100_nm_grains": 58, "lattice_thermal_diffusivity_mm2_per_s": 0.98, "isochoric_heat_capacity_MJ_per_m3_K": 2.84, "heat_carriers": {"median_free_path_nm": 13, "median_speed_km_per_s": 2.9, "median_lifetime_ps": 4.3, "percent_of_heat_capacity_that_carries_half_the_heat": 0.7}, "frequency_below_which_heat_is_carried_cm-1": {"50%": 65, "90%": 309}, "percent_of_heat_by_frequency_cm-1": {"0 to 50": 36, "50 to 100": 31, "100 to 150": 8, "150 to 200": 6, "200 to 250": 4, "250 to 300": 3, "300 to 350": 4, "350 to 400": 4, "over 400": 3}, "percent_of_heat_by_branch": {"1": 17, "2": 24, "3": 25, "4": 1, "5": 1, "6": 1, "7 to 45": 31}, "modes_that_carry_the_most_heat": [{"branch": 3, "at": "q = (1/9, 0, 0)", "equivalent_wavevectors": 6, "frequency_cm-1": 45, "speed_km_per_s": 5.9, "lifetime_ps": 13, "percent_of_heat": 8.1}, {"branch": 2, "at": "q = (1/9, 0, 0)", "equivalent_wavevectors": 6, "frequency_cm-1": 26, "speed_km_per_s": 3.4, "lifetime_ps": 20, "percent_of_heat": 4.3}, {"branch": 3, "at": "q = (0, 0, 1/7)", "equivalent_wavevectors": 2, "frequency_cm-1": 42, "speed_km_per_s": 6.1, "lifetime_ps": 16, "percent_of_heat": 3.7}, {"branch": 3, "at": "q = (1/9, 0, 1/7)", "equivalent_wavevectors": 6, "frequency_cm-1": 60, "speed_km_per_s": 5.5, "lifetime_ps": 7.5, "percent_of_heat": 3.5}, {"branch": 2, "at": "q = (0, 1/9, 1/7)", "equivalent_wavevectors": 6, "frequency_cm-1": 37, "speed_km_per_s": 3.4, "lifetime_ps": 17, "percent_of_heat": 3.0}, {"branch": 2, "at": "q = (1/9, 0, 1/7)", "equivalent_wavevectors": 6, "frequency_cm-1": 36, "speed_km_per_s": 3.5, "lifetime_ps": 15, "percent_of_heat": 2.9}, {"branch": 1, "at": "q = (0, 1/9, 1/7)", "equivalent_wavevectors": 6, "frequency_cm-1": 36, "speed_km_per_s": 3.4, "lifetime_ps": 16, "percent_of_heat": 2.8}, {"branch": 1, "at": "q = (1/9, 0, 0)", "equivalent_wavevectors": 6, "frequency_cm-1": 24, "speed_km_per_s": 3.2, "lifetime_ps": 13, "percent_of_heat": 2.5}], "heat_capacity_weighted_anharmonic_linewidth_percent_of_frequency": 4.3, "cubic_forces_at_classical_thermal_displacements_percent_of_harmonic": 21, "four_phonon_percent_of_heat_carrying_phonons_scattering": 10, "tunnelling_percent_of_conductivity": 24}, "ground_state": {"method": "r²SCAN", "program": "dft", "energy_above_hull_meV_per_atom": 0, "magnetic_order": "none"}, "notes_on_the_results": {"notes": ["The conductivity would be 9% higher without four-phonon scattering, and unchanged in the relaxation-time approximation.", "Our own correction for the longest sound waves, which phono3py's mesh samples poorly, gives 11% of the conductivity.", "The grains' walls are taken to scatter every phonon. The conductivity in grains includes 0.66 W/(m K) of tunnelling, which was calculated again with the walls' scattering added to the modes' widths. The values by axis within one grain include tunnelling.", "Tunnelling isn't calculated again for the mean values without four-phonon scattering and with one isotope of each element, but is held at 0.66 W/(m K).", "By the fitted force constants, the lowest optical mode at Γ is 101 cm⁻¹, moving the atoms mostly along c, with 91% of its kinetic energy on Ba (64% on Ba1 and 27% on Ba2); and the lowest mode of the waves that double the cell, at A, is 59 cm⁻¹, moving the atoms mostly perpendicular to c, with 56% of its kinetic energy on Ba (31% on Ba1 and 15% on Ba3), 24% on Ta and 10% on Nb. A mode can be low because its atoms are heavy, so these shares needn't show which atom is held most loosely.", "At 600 K its phonons are strongly damped. Heat then also shifts their frequencies, which is left out, and can change the value by a third or more.", "A separate calculation of its harmonic spectrum, by frozen waves, found no imaginary mode at its own wavevectors."]}, "run_times": {"this_property": ["Drawing of randomly displaced supercells: 1 s on 4 vCPUs (AMD EPYC).", "r²SCAN single point, 78 runs: from 9 s (60 atoms, 6 k-points) to 25 s (75 atoms, 6 k-points) on 16 vCPUs, summing to 17 min.", "r²SCAN single point, 18 runs: from 16 s (45 atoms, 6 k-points) to 31 s (75 atoms, 3 k-points) on 4 vCPUs (AMD EPYC), summing to 7.1 min.", "r²SCAN DFPT permittivity and Born charges with their ground state (15 atoms, 4×4×4 k-mesh, further k-points of its own for the field's response): 16 s on 16 vCPUs (AMD EPYC).", "phono3py and FourPhonon, phonon Boltzmann transport with three-phonon scattering and randomly sampled four-phonon processes, after a fit of force constants to given forces (15 atoms, 567 three-phonon q-points): 5.3 min on 16 vCPUs (AMD EPYC).", "Together these used 6.6 vCPU-hours."]}}